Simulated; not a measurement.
{"formula": "PrSbO4", "space_group": "P2_1/c", "property": "electronic permittivity and Born charges", "method": {"name": "HSE06 perturbation theory, with the ions held, on the structure from r²SCAN", "program": "our DFT code", "known_error": "In our tests of HSE06 on 19 crystals without moments, the electronic permittivity was typically 2% from the measured one, and at worst 35% too low, but no tested crystal had 4f in the core."}, "notes": ["The indices and the reflectance, at normal incidence, hold well below the gap and above the vibrations, and the polarisability is by Clausius and Mossotti's relation. A single permittivity is a mean over directions, and the single index and the reflectance follow from the mean electronic permittivity. The principal indices are listed lowest first, and the birefringence is their spread.", "Tensors have x along a and y in the plane of a and b, and a Born tensor is that of the atom at its site's listed position, with a row for each direction of the field. An element's sites are numbered in the structure's order.", "The structure's stability wasn't tested in HSE06.", "The values leave out spin–orbit coupling.", "The remaining notes are on the crystal's structure and ground state.", "Pr is calculated as trivalent, with its 4f electrons held in the core, so their moment and levels are left out. Its PAW file is pslibrary's, regenerated with an added f projector that was set by agreement with VASP.", "Pr's filled 4f level can really lie above the anions' bands, and narrow the gap greatly.", "The gap in r²SCAN is usually too narrow, unless a real 4f level lies inside it.", "The ground state's values with spin–orbit coupling are our DFT code's without it, plus the changes that VASP finds in r²SCAN, since our DFT code can't add it with our PAW files that hold 4f electrons in the core."], "caution": "Some of these results are doubtful; see the notes after them.", "structure": {"cell": {"a": 7.696, "b": 5.564, "c": 7.724, "beta": 100.81}, "sites": [["Pr", "4e", 0.1532, 0.2262, 0.4014], ["Sb", "4e", 0.3361, 0.7322, 0.1999], ["O", "4e", 0.1212, 0.5246, 0.1735], ["O", "4e", 0.1721, 0.5052, 0.6321], ["O", "4e", 0.333, 0.6472, 0.9467], ["O", "4e", 0.4412, 0.0872, 0.7936]], "relaxed_in": "r²SCAN", "starting_structure": "a calculated one from the Materials Project"}, "values": {"electronic_permittivity": 3.95, "refractive_index": 1.99, "principal_refractive_indices": [1.955, 1.993, 2.011], "birefringence": 0.057, "reflectance_below_the_gap": 0.109, "electronic_polarisability_Å3_per_formula_unit": 9.61, "electronic_permittivity_tensor": [[3.82, 0, 0.02], [0, 4.05, 0], [0.02, 0, 3.97]], "born_charges_e": [{"site": "Pr", "mean": 4.05, "tensor": [[3.76, 0.14, -0.08], [0, 4.33, 0.03], [-0.12, 0.04, 4.07]]}, {"site": "Sb", "mean": 5.04, "tensor": [[4.79, -0.2, 0.01], [0.29, 5.09, -0.03], [0.02, 0.57, 5.24]]}, {"site": "O1", "mean": -2.37, "tensor": [[-2.64, -0.01, -0.17], [-0.01, -2.38, 0.22], [-0.08, 0.21, -2.08]]}, {"site": "O2", "mean": -2.3, "tensor": [[-1.83, -0.28, -0.02], [-0.27, -2.6, -0.33], [-0.02, -0.36, -2.46]]}, {"site": "O3", "mean": -2.24, "tensor": [[-1.53, -0.35, 0.34], [-0.32, -1.95, -0.13], [0.29, 0.03, -3.25]]}, {"site": "O4", "mean": -2.18, "tensor": [[-2.55, -0.74, -0.08], [-0.58, -2.49, -0.38], [-0.09, -0.38, -1.51]]}]}, "ground_state": {"method": "r²SCAN", "program": "our DFT code", "energy_above_hull_meV_per_atom": 0, "magnetic_order_without_4f_moments": "none"}, "notes_on_the_results": {"notes": ["The field's k-mesh was a little too coarse. So HSE06's response is corrected by two thirds of the change that r²SCAN shows from that mesh to a converged one, since HSE06's electronic permittivity changed by about that share in our tests. Uncorrected, the mean electronic permittivity is 3.89.", "The remaining notes are on the crystal's structure and ground state.", "Only estimates put some other structures of this formula higher, so one may still be lower. They rest partly on a stored DFT result in our DFT code's r²SCAN+rVV10, shifted by a fit to the scale of our DFT code's r²SCAN, and partly on a structure that a learned potential relaxed, and DFT didn't."]}, "run_times": {"this_property": ["Our DFT code, HSE06 single point (24 atoms, 8 k-points): 2.1 min on 16 vCPUs (Intel Xeon).", "Our DFT code, HSE06 DFPT permittivity and Born charges with their ground state (24 atoms, 8 k-points): 18 min on 16 vCPUs (Intel Xeon).", "Our DFT code, r²SCAN DFPT permittivity and Born charges with their ground state, 2 runs (24 atoms): 41 s (8 k-points) and 7.1 min (32 k-points, 256-point k-mesh for the field's response in a reduced basis) on 16 vCPUs.", "Together these used 7.5 vCPU-hours."]}}